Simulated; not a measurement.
{"formula": "HoCrB4", "space_group": "Pbam", "property": "electric field gradients and quadrupole couplings", "method": {"name": "r²SCAN", "program": "our DFT code", "known_error": "In our tests on 74 crystals, none a known magnet or with a U, 83 quadrupole couplings lay typically 10% from the measured ones, but small ones can be far off, and in four salts with nearly degenerate d orbitals Fe's Mössbauer splittings were mostly 1.6 to 3 times too large."}, "notes": ["The gradients are for atoms at rest. Vzz is the tensor's principal value of largest size. A coupling is the size of eQVzz/h, for the isotope's tabulated quadrupole moment Q (Stone, IAEA, INDC(NDS)-0833, 2021). A site's number counts its element's sites in the structure's order.", "The gradients are those of the magnetic state, whose order, uneven filling of the orbitals or slight distortion can give a site a gradient or an asymmetry that the structure's symmetry forbids. Where it makes a site's atoms differ, the largest is given. An NQR line leaves out the hyperfine field of that order, which would split it.", "In our tests on five metals of lanthanides with 4f in the core, each relaxed in both codes, our DFT code's and VASP's gradients at atoms other than the lanthanide and Pt differed by up to a quarter, and small ones and their asymmetries by more.", "Any hyperfine field from the 4f moments of Ho is left out.", "The remaining notes are on the crystal's structure and ground state.", "Ho is calculated as trivalent, with its 4f electrons held in the core, so their moment and levels are left out. Its PAW file is pslibrary's, regenerated with an added f projector that was set by agreement with VASP.", "r²SCAN can give a metal moments that are too large, or that the real one lacks, and can choose the wrong order."], "caution": "Some of these results are doubtful; see the notes after them.", "structure": {"cell": {"a": 5.92, "b": 11.447, "c": 3.439}, "sites": [["Ho", "4g", 0.1243, 0.1513, 0], ["Cr", "4g", 0.1265, 0.4172, 0], ["B", "4h", 0.0249, 0.6914, 0.5], ["B", "4h", 0.1134, 0.5467, 0.5], ["B", "4h", 0.1371, 0.9678, 0.5], ["B", "4h", 0.2171, 0.8153, 0.5]], "relaxed_in": "r²SCAN", "starting_structure": "a calculated one from the Materials Project"}, "values": {"sites": {"Ho": {"Vzz_1e21_V_per_m2": null}, "Cr": {"Vzz_1e21_V_per_m2": 2.33, "asymmetry": 0.61, "isotope": "53Cr", "quadrupole_coupling_size_MHz": 8.46, "highest_NQR_line_MHz": 4.48}, "B1": {"Vzz_1e21_V_per_m2": -0.56, "asymmetry": 0.9, "Vzz_axis": "at 30° to its shortest bond (to B)", "isotope": "11B", "quadrupole_coupling_size_MHz": 0.549, "highest_NQR_line_MHz": 0.31}, "B2": {"Vzz_1e21_V_per_m2": 0.57, "asymmetry": 0.45, "Vzz_axis": "along c", "isotope": "11B", "quadrupole_coupling_size_MHz": 0.56, "highest_NQR_line_MHz": 0.289}, "B3": {"Vzz_1e21_V_per_m2": -0.6, "asymmetry": 0.95, "Vzz_axis": "at 37° to its shortest bond (to B)", "isotope": "11B", "quadrupole_coupling_size_MHz": 0.589, "highest_NQR_line_MHz": 0.336}, "B4": {"Vzz_1e21_V_per_m2": -0.42, "asymmetry": 0.3, "Vzz_axis": "towards a neighbouring B", "isotope": "11B", "quadrupole_coupling_size_MHz": 0.417, "highest_NQR_line_MHz": 0.211}}}, "ground_state": {"method": "r²SCAN", "program": "our DFT code", "energy_above_hull_meV_per_atom": 0, "magnetic_order_without_4f_moments": "antiferromagnetic"}, "notes_on_the_results": {"notes": ["In 10²¹ V/m², Vzz comes out as −5.76 (asymmetry 0.65) at Ho. That isn't given as a value, since the 4f electrons are frozen as a round shell, which leaves out their own gradient.", "By Löwdin's projections, B1's p orbital along the axis of Vzz holds 0.88 electrons, and the two across it 0.85 each on average; B2's p orbital along the axis of Vzz holds 0.90 electrons, and the two across it 0.86 each on average; B3's p orbital along the axis of Vzz holds 0.88 electrons, and the two across it 0.85 each on average. These counts move charge from anions to cations, so they compare only between sites with like neighbours, and to about 0.03 electron. In our tests an imbalance of under 0.2 electron followed the gradient poorly.", "At Cr, a coarser mesh of k-points may change the gradient by up to a quarter, or by 0.04 × 10²¹ V/m² where it is small.", "Where the asymmetry is near 1, Vzz's sign and axis say little."]}, "run_times": {"this_property": ["Our DFT code, r²SCAN single point with electric field gradients, 2 runs (24 atoms, spin-polarised): 82 s (360 k-points) and 2.9 min (832 k-points) on 16 vCPUs (AMD EPYC).", "Our DFT code, r²SCAN single point (24 atoms, 360 k-points, spin-polarised): 1.7 min on 16 vCPUs (AMD EPYC).", "Together these used 94 vCPU-minutes."]}}